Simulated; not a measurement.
{"formula": "Fe", "space_group": "Im-3m", "property": "barrier to an atom's migration", "of": {"atom": "Fe", "mechanism": "vacancy", "path": "the easiest"}, "method": {"name": "r²SCAN in a supercell, on paths from nudged elastic bands in the learned potential PET-OMat", "program": "The DFT code, with UPET 0.3.1 and ASE 3.30 for the paths", "known_error": "For vacancies in eight pure metals in our tests, plain r²SCAN missed measured barriers by 0.12 eV on average."}, "notes": ["The barrier is the least energy, above the lowest form of one isolated vacancy, at which the hops that were found join into an endless path. The energy to make the vacancy, its binding to other defects, and zero-point motion are left out.", "The supercell has 54 atoms and repeats every 8.6 Å, with the crystal's lattice held. The vacancy is neutral, since the crystal is a metal.", "The potential's own values and the size corrections come from structures that the learned potential PET-OMat relaxed and DFT didn't. The potential was trained on PBE.", "Each energy has its own size correction, for the strain between the defect and its periodic copies, which the potential finds in a cell of 216 atoms.", "Fixed settings of the search for hops, unless a run says otherwise: BFGS relaxes the defect's forms to 0.015 eV/Å or for 150 steps, whichever comes first. A band starts with 5 to 9 images between its ends, and has springs of 1 eV/Å² and the improved tangent. FIRE moves it to 0.3 eV/Å or for 25 steps, and then, with its top image climbing and looser limits for the others, to 0.04 eV/Å or for 80 steps. A band that passes a resting place is split there. A top image that hasn't settled is then moved on its own, by BFGS. A hop is given up if its ends relax to other places, if over 0.12 eV/Å is left on its top image, or if an atom jumps over 2.2 Å between images. In a larger cell BFGS relaxes each form and saddle to 0.01 eV/Å or for 110 steps, with a saddle kept from moving along its band. Any band still running 120 minutes into the search is stopped, and so is any relaxation at 180 minutes.", "Fixed settings of DFT's correction of a hop: it takes up to 10 quasi-Newton steps, which start from the potential's force constants and move no atom over 0.2 Å. They end once the next is predicted to change the energy by under 0.02 eV, or 0.06 after the last that is allowed, and that change is added. A saddle whose first forces reach 0.15 eV/Å (rms) is also tested by a step off it.", "The remaining notes are on the crystal's structure and ground state.", "r²SCAN can give a metal moments that are too large, or that the real one lacks, and can choose the wrong order."], "caution": "Some of these results are doubtful; see the notes after them.", "values": {"barrier_eV": 0.6, "path_crosses_the_crystal": "in all three directions", "hops_calculated_in_DFT": [{"between": "two Fe sites", "length_Å": 2.48, "direction": "along ⟨111⟩", "saddle_above_the_lowest_form_eV": 0.6}], "neighbours_of_the_moving_atom": {"at_the_limiting_saddle": "6 Fe at 2.42 Å", "nearest_other_atom_there": "Fe at 2.98 Å", "nearest_Fe_there_had_they_not_moved": "2.38 Å", "nearest_Fe_when_it_is_on_its_lattice_site": "14 at 2.48 to 2.87 Å"}, "size_correction_in_the_barrier_eV": -0.01, "by_the_learned_potential_alone": {"barrier_eV": 0.6, "energies_along_the_limiting_hop_without_size_correction_eV": [0.0, 0.23, 0.54, 0.61, 0.54, 0.23, 0.0], "limiting_hop_bows_by_Å": 0.0}}, "structure": {"cell": {"a": 2.866}, "sites": [["Fe", "2a", 0, 0, 0]], "relaxed_in": "r²SCAN", "starting_structure": "a measured one from the Crystallography Open Database"}, "ground_state": {"method": "r²SCAN", "program": "dft", "energy_above_hull_meV_per_atom": 0, "magnetic_order": "ferromagnetic"}, "notes_on_the_results": {"notes": ["The supercell's net moment is 140.8 μB with the vacancy at rest, and 140.6 at the saddle, where the moving Fe has 3.0. Each was started from one pattern of spins, and other states of the spins or orbitals, which weren't searched, could shift the barrier.", "On the potential's vacancy and saddle, r²SCAN found forces of 0.18 eV/Å (rms). Relaxing them in r²SCAN moved atoms by up to 0.08 Å. That took 1 step for the vacancy and 1 step for the saddle.", "For such a defect a potential can be much farther from DFT than for a simple ion in a salt. To the potential this lattice is stretched, with a mean tension of 4.1 GPa, which can shift its own values. PET-OMat takes no spins as input, and learned mostly from parallel ones.", "In the supercell the potential has 0.61 eV for the saddle that limits its own easiest path, and on the same structures, with no atom moved, a second potential, MACE-MPA-0, has 1.18 eV.", "The search follows a limited number of forms and hops, and can miss a lower path. Of 2 candidate hops, 1 was followed to a saddle."]}, "run_times": {"this_property": ["The learned potential PET-OMat, relaxations and nudged elastic bands for a vacancy's hops (53 atoms, at least 1 path, minima and saddles relaxed again with 215 atoms): 35 s on 16 vCPUs (AMD EPYC).", "The learned potential PET-OMat, finite-difference Hessian to precondition DFT's steps, 2 runs (53 atoms): 29 to 30 s each on 4 vCPUs (AMD EPYC).", "r²SCAN single point, 4 runs (53 atoms, 5×5×5 k-mesh, spin-polarised): 1.9 to 14 min each on 16 vCPUs (Intel Xeon), summing to 30 min.", "r²SCAN single point (53 atoms, 5×5×5 k-mesh, spin-polarised): 28 min on 32 vCPUs (Intel Xeon).", "Together these used 23 vCPU-hours."]}}